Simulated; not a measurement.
{"step": "SiCl2F2* → SiClF2* + Cl*", "face": "CoSi₂(110)", "about": "Part of a network of reactions for the thermal atomic layer deposition of CoSi2 on itself. The slab was cut from the crystal at rev-vdW-DF2's lattice (a = 5.349 Å), and is 7.6 Å thick, with its lowest 60% of atoms held and Co and Si outermost. In rev-vdW-DF2 its surface energy is 16% above that of the lowest face that was tried, (111), at chemical potentials midway between those of the film's equilibria with its two neighbouring solids. In rev-vdW-DF2's tests of this slab with Cl, CO and an adatom, a finer k-mesh than the energies' moved an energy of adsorption by up to 0.03 eV (1.8%), a wider cell (where the site was the same) by 0.02 eV (1.3%), and more held layers by 0.03 eV (1.8%), where the percentages are of those energies' mean size.", "method": "Plane-wave PAW DFT in our DFT code. rev-vdW-DF2 made the structures and vibrations, from starts that learned potentials proposed, and r²SCAN+rVV10, optB88-vdW and RPBE are single points on those structures. optB88-vdW is close kin to rev-vdW-DF2, so their agreement shows little, and RPBE has no dispersion, so it binds large fragments too weakly. A star marks what is adsorbed. Each fragment is alone in its cell on a clean face, where a film that grows is crowded and rough. Energies are electronic, with no zero-point energy unless they say so. The slab is Co30Si60, with its lowest 54 atoms held, in a cell of 1.21 nm² by 27.5 Å, with a dipole correction. Its k-mesh is 2×2 shifted for structures and 3×3 shifted for energies, which are extrapolated from a Gaussian smearing of 0.2 eV. Each energy had a search for lower electronic states. rev-vdW-DF2's also tested for a magnet, and the other methods have spin only where it found one. Wavenumbers are with the slab held still, so by the reduced mass the stretch of a bond to one of its atoms is too low, by up to about half where that atom is much the lighter. Reactants and products are each at their lowest found, and apart, from runs that aren't among those timed here. For a metal complex that any cycle doses, a whole silane, H2, O2, O3 and N2O, that is only among the forms in which it lands from the gas. Free molecules and solids were relaxed in rev-vdW-DF2 too, in cells and meshes of their own, and each method has one cutoff for them and the slab. Atoms count as bonded within 1.22 times the sum of their covalent radii plus 0.1 Å, and hollows of different stacking aren't told apart.", "search": "The learned potential PET-MAD began 18 scans and 40 guesses with the bonds half made, and refined the lowest, which it also tried at 24 other places. Another learned potential climbed from 32 copies of the lowest tops. DFT tried 4 of the lowest paths, and a lower one may exist. Moves between sites and conformers are taken to be faster than the step. One calculator jumped between all these structures, which is the likely cause of any warning on its trajectory's energy.", "known_errors": ["Against 15 barriers of small molecules on Ru, Rh, Ir and NiAl, derived from measurements (three are those of functionals that match molecular beams, one of them RPBE), the mean absolute error was 0.41 eV (46% of the mean size) in rev-vdW-DF2, 0.50 (55%) in r²SCAN+rVV10, 0.35 (39%) in optB88-vdW and 0.16 (18%) in RPBE. On average rev-vdW-DF2 put the 7 from the gas 0.56 eV (77%) too low, the 5 splittings on the surface 0.29 eV (31%) too low and the 3 recombinations 0.28 eV (22%) too high. In rev-vdW-DF2, 29 differences between them of over 0.2 eV (0.87 on average) were 58% off, and 86% had the right sign. So rev-vdW-DF2 missed our pass mark (0.2 eV and 25%, with differences under 50% off and 85% right in sign). RPBE met it. Trends between faces are barely tested. No measured case had a halogen, a precursor or a large ligand, or was on Mo or a silicide.", "A random 162 steps were searched again on PET-MAD alone, about three times as hard and from another seed. In rev-vdW-DF2 its top was over 0.1 eV lower (about 14% of a typical barrier) in 24, and that much higher in 11. Only 10 of the lower ones were converged saddles that lead to the products, and those were at most 0.5 eV lower.", "As a test of the program alone, VASP made r²SCAN+rVV10 single points on the same structures for 1099 steps of smaller fragments without spin. Its barriers differed from our DFT code's by a mean 0.004 eV (0.6% of their mean size), and by at most 0.03."], "outcome": "The top is a saddle that was converged on DFT's forces, with a negative curvature along its mode. DFT relaxations from its two sides gave the structures before and after it. Those could stop at 0.05 eV/Å, so either may be a shelf and no true minimum.", "top_above_the_reactants_eV": {"rev-vdW-DF2": 0.55, "r²SCAN+rVV10": 0.52, "optB88-vdW": 0.61, "RPBE": 0.9, "range": "0.38 eV, 59% of their mean size (0.09 eV without RPBE)"}, "top_above_the_free_molecule_eV": {"rev-vdW-DF2": 0.21, "r²SCAN+rVV10": 0.1, "optB88-vdW": 0.17, "RPBE": 1.09, "range": "0.99 eV, 252% of their mean size (0.11 eV without RPBE)", "signs": "agree"}, "reaction_energy_eV": {"rev-vdW-DF2": -0.86, "r²SCAN+rVV10": -0.91, "optB88-vdW": -0.77, "RPBE": -0.45, "range": "0.46 eV, 62% of their mean size (0.14 eV without RPBE)", "signs": "agree"}, "rates": {"about": "By transition-state theory, at kT/h over the highest in free energy of the top and the two sides, with no tunnelling, diffusion or count of equivalent paths. Where two fragments meet, a constant is per site, and is to be multiplied by both coverages. The adsorbate's atoms vibrate harmonically on a rigid slab, with imaginary modes and those under 50 cm⁻¹ raised to that, which understates the entropy of what is loosely bound.", "°C": [200, 300, 400], "forward": {"rev-vdW-DF2_zero_point_change_to_the_top_eV": -0.02, "rev-vdW-DF2_prefactor_over_the_top_at_300_°C_per_s": "6.5e+11", "log10_rate_constant_per_s": {"rev-vdW-DF2": [6.1, 7.1, 7.8], "r²SCAN+rVV10": [6.4, 7.4, 8.0], "optB88-vdW": [5.5, 6.6, 7.4], "RPBE": [2.4, 4.1, 5.2], "range": [4.0, 3.3, 2.8], "range_without_RPBE": [0.9, 0.8, 0.6]}}, "backward": {"rev-vdW-DF2_zero_point_change_to_the_top_eV": 0.01, "rev-vdW-DF2_prefactor_over_the_top_at_300_°C_per_s": "4.2e+12", "log10_rate_constant_per_s": {"rev-vdW-DF2": [-2.5, 0.1, 2.0], "r²SCAN+rVV10": [-2.8, -0.1, 1.8], "optB88-vdW": [-2.2, 0.4, 2.2], "RPBE": [-1.9, 0.7, 2.4], "range": [0.9, 0.8, 0.6], "range_without_RPBE": [0.6, 0.5, 0.4]}}, "from_the_gas": {"about": "Of an ideal gas that is trapped at every collision, and then either leaves or takes this step, on 15 sites a nm².", "collisions_per_site_and_s_at_10_Pa": [6900.0, 6300.0, 5800.0], "log10_chance_per_collision": {"rev-vdW-DF2": [-6.9, -6.3, -5.9], "r²SCAN+rVV10": [-5.7, -5.3, -5.0], "optB88-vdW": [-6.4, -5.9, -5.6], "RPBE": [-16.2, -14.0, -12.4], "range": [10.5, 8.7, 7.4], "range_without_RPBE": [1.2, 1.0, 0.9]}}}, "in_rev-vdW-DF2": {"apart": {"SiCl2F2*": "no bond to the slab", "Cl*": "Cl to 1 Co and 1 Si", "SiClF2*": "Si to 1 Co and 1 Si; Cl to 1 Co"}, "along_the_path": {"before": {"eV_against_the_top_on_the_structures_mesh": -0.56, "parting_Si2–Cl4_Å": 2.03, "bonded": "no bond to the slab"}, "top": {"eV_against_the_top_on_the_structures_mesh": 0.0, "parting_Si2–Cl4_Å": 2.13, "bonded": "Cl to 1 Co"}, "after": {"eV_against_the_top_on_the_structures_mesh": -0.98, "parting_Si2–Cl4_Å": 3.1, "bonded": "Si to 1 Co and 1 Si; Cl to 1 Co and 1 Si"}}, "at_the_top": {"bonds_to_the_slab_Å": {"Cl4–Co(s)": [2.41]}, "own_bonds_Å": {"F1–Si2": 1.61, "Si2–F3": 1.6, "Si2–Cl4": 2.13, "Si2–Cl5": 2.04}, "bader_charge_e": -0.24, "bader_charges_e": {"F1": -0.89, "Si2": 2.9, "F3": -0.84, "Cl4": -0.68, "Cl5": -0.73}, "work_function_eV": {"clean": 5.09, "with_it": 5.26}, "d_band_centre_of_the_bonded_atoms_when_clean_eV": -1.17, "largest_move_of_a_slab_atom_Å": 0.22, "wavenumbers_cm-1": "111i 28 39 50 66 137 161 184 208 269 325 418 530 804 856", "structure_Å": "F1 0.00 0.00 1.97; Si2 -1.42 -0.16 2.71; F3 -0.94 -1.07 3.94; Cl4 -3.32 -1.11 2.52; Cl5 -1.87 1.71 3.41; Co(s) -2.67 -0.85 0.21"}}, "notes": ["SiCl2F2* is taken as it lands from the gas, with no full bond from its Si to the slab. A form with one may be much lower, and may be the one in which it lands on another face.", "In RPBE the reactant lies above the free molecule at this structure, so that method's rates here mean little."], "run_times": ["a search for a fragment's poses with the learned potential PET-MAD (95 atoms): 902 s on 16 vCPUs (Intel Xeon).", "a search for a step's saddles with the learned potential PET-MAD (95 atoms): 1,722 s on 16 vCPUs (Intel Xeon).", "rev-vdW-DF2 search for a saddle and its ends in our DFT code, with the learned potential PET-MAD choosing the steps, 2 runs (95 atoms): 1,252 to 1,774 s each on 16 vCPUs (Intel Xeon).", "rev-vdW-DF2 relaxation of a slab in our DFT code (90 atoms): 25 s on 16 vCPUs (AMD EPYC).", "rev-vdW-DF2 single point on a slab in our DFT code, with a search for lower electronic states, 3 runs (90 to 95 atoms): 54 to 562 s each on 16 vCPUs (Intel Xeon).", "r²SCAN+rVV10 single point on a slab in our DFT code, with a search for lower electronic states, 2 runs (90 to 95 atoms): 174 to 262 s each on 16 vCPUs (AMD EPYC, Intel Xeon).", "optB88-vdW single point on a slab in our DFT code, with a search for lower electronic states, 2 runs (90 to 95 atoms): 86 to 118 s each on 16 vCPUs (AMD EPYC, Intel Xeon).", "RPBE single point on a slab in our DFT code, with a search for lower electronic states, 2 runs (90 to 95 atoms): 65 to 97 s each on 16 vCPUs (AMD EPYC).", "searches for saddles and their ends with a learned potential, and not DFT (95 atoms): 23 s on one shared H100.", "rev-vdW-DF2 force constants of an adsorbate by finite differences in our DFT code (95 atoms): 467 s on 16 vCPUs (AMD EPYC)."]}